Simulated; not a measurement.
{"formula": "PdPt7Si2", "space_group": "I4/mmm", "property": "relaxed structure and formation energy", "method": {"name": "r²SCAN", "program": "our DFT code", "known_error": "On alloys and other crystals with few anions or none in our tests, it missed measured formation enthalpies by 0.05 eV per atom and volumes by 1.5% on average. Its competing phases and elements may have used any of our builds. Put on one zero, their energies agreed within 0.13 meV per atom in nine of ten, but about one magnetic run in fifty ended in another state."}, "notes": ["A learned potential took the relaxation's first steps, and DFT finished it. No distortion of lower symmetry was looked for, except any that an order of spins or orbitals brings, so the crystal may be unstable against one.", "The values with spin–orbit coupling rest on a further run, with no atom moved. All the others leave it out. In our tests on six compounds, our DFT code and VASP differed by 0.01 eV per atom on average in the coupling's effect on the formation energy.", "The hull is built from a list of measured and predicted phases of these elements, in the same method. Most of those were relaxed by a learned potential and then loosely by DFT, which in a few left the potential's cell as it was.", "In our tests the cohesive energies of 22 transition metals missed by 0.4 eV per atom on average, and a compound carries its elements' errors in proportion.", "The states at the Fermi level are averaged over about 0.1 eV.", "A label such as Pt1 counts that element's sites, in the structure's order.", "The formation energy is relative to fcc Pd (ferromagnetic in r²SCAN, unlike the real metal; the moments lower that metal by about 10 meV per Pd atom), fcc Pt and diamond Si.", "Our list of phases has no other structure of this formula, so none was compared."], "structure": {"cell": {"a": 3.943, "c": 19.759}, "sites": [["Pd", "2a", 0, 0, 0], ["Pt", "2b", 0, 0, 0.5], ["Pt", "4d", 0, 0.5, 0.25], ["Pt", "8g", 0, 0.5, 0.1045], ["Si", "4e", 0, 0, 0.3249]], "relaxed_in": "r²SCAN", "before_relaxation": {"source": "a guess, made by putting other elements into another crystal's structure, and relaxing or resizing it with learned potentials", "space_group": "I4/mmm", "cell": {"a": 3.952, "c": 19.702}, "sites": [["Pd", "2a", 0, 0, 0], ["Pt", "2b", 0, 0, 0.5], ["Pt", "4d", 0, 0.5, 0.25], ["Pt", "8g", 0, 0.5, 0.1042], ["Si", "4e", 0, 0, 0.3255]]}}, "values": {"formation_energy_eV_per_atom": -0.493, "energy_above_hull_meV_per_atom": 0, "cohesive_energy_eV_per_atom": 5.81, "band_gap_eV": 0.0, "states_at_fermi_level_per_eV_per_atom": 0.48, "unenhanced_sommerfeld_coefficient_mJ_per_K2_per_mol_of_atoms": 1.14, "density_g_per_cm3": 16.52, "volume_Å3_per_atom": 15.36, "magnetic_order": "none", "formation_energy_with_spin_orbit_eV_per_atom": -0.466, "band_gap_with_spin_orbit_eV": 0.0, "states_at_fermi_level_with_spin_orbit_per_eV_per_atom": 0.46, "dimensions_of_bonding": 3, "is_polar": false, "nearest_neighbours_Å": {"Pt–Si": 2.42, "Pd–Pt": 2.79}, "neighbours": {"Pd": "12 Pt (4 at 2.79 and 8 at 2.85 Å) [cuboctahedron]", "Pt1": "4 Pd at 2.79 Å and 8 Pt at 2.85 Å [cuboctahedron]", "Pt2": "4 Si at 2.47 Å and 6 Pt (4 at 2.79 and 2 at 2.88 Å)", "Pt3": "2 Si at 2.42 Å (109° apart), 7 Pt (4 at 2.79, 2 at 2.85 and 1 at 2.88 Å) and 2 Pd at 2.85 Å", "Si": "8 Pt (4 at 2.42 and 4 at 2.47 Å) [cube]"}, "shortest_distances_of_other_pairs_Å": {"Pd–Pd": 3.94, "Si–Si": 3.94}, "lowest_mixture_of_other_formulas": [{"formula": "Pt5Si2", "space_group": "I4/m", "share_of_atoms": 0.7, "formation_energy_eV_per_atom": -0.69, "structure_is_from": "our own calculations"}, {"formula": "Pd3Pt5", "space_group": "R-3m", "share_of_atoms": 0.2, "formation_energy_eV_per_atom": -0.036, "structure_is_from": "Alexandria"}, {"formula": "PdPt3", "space_group": "Cmmm", "share_of_atoms": 0.1, "formation_energy_eV_per_atom": -0.03, "structure_is_from": "Alexandria"}], "energy_above_that_mixture_meV_per_atom": 0}, "notes_on_the_results": {"notes": ["The relaxed crystal is itself among the listed phases, one built by analogy with a form of Pt₇InSi₂.", "No lower state came from starting with parallel or opposed spins."]}, "run_times": {"relaxation_and_ground_state": ["The learned potential PET-MAD, first guess at the structure, which DFT may not use (10 atoms): 14 s on 4 vCPUs (AMD EPYC).", "Our DFT code, r²SCAN single point, 8 runs: from 7 s (10 atoms, 243 k-points, light settings) to 35 s (20 atoms, 100 k-points, spin-polarised, light settings) on 4 vCPUs (AMD EPYC), summing to 2.0 min.", "Our DFT code, r²SCAN single point, 2 runs (20 atoms, 100 k-points, spin-polarised, light settings): 16 to 18 s each on 16 vCPUs (AMD EPYC).", "Our DFT code, r²SCAN relaxation (10 atoms, 256 k-points, 5 steps): 16 s on 4 vCPUs (AMD EPYC).", "Our DFT code, r²SCAN relaxation (10 atoms, 675 k-points, 4 steps): 9 s on 16 vCPUs (AMD EPYC).", "Our DFT code, r²SCAN single point with band energies (10 atoms, 288 k-points, bands at 157 k-points): 10 s on 16 vCPUs (AMD EPYC).", "Our DFT code, r²SCAN single point with density of states (10 atoms, 144 k-points, 1,152-point k-mesh for the density of states): 17 s on 4 vCPUs (AMD EPYC).", "Our DFT code, r²SCAN+SOC single point with density of states (10 atoms, 144 k-points, 1,152-point k-mesh for the density of states): 22 s on 16 vCPUs (AMD EPYC).", "Together these used 31 vCPU-minutes."]}}